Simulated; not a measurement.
{"film": "hydrogenated amorphous silicon carbonitride (SiCN:H) with 39% H", "gas": "HF", "bond": "Si–H", "reaction": "Si–H + HF → Si–F + H₂", "method": "Plane-wave PAW DFT in VASP 6.6.1, at Γ, in fixed periodic cells with one molecule and no spin. The learned potential PET-MAD, with D3(BJ), proposed paths from each bond's roomiest sides, chose the bonds that DFT repeats, and chose the optimiser's steps. r²SCAN+rVV10 converged every minimum and saddle on its own forces at 400 eV, and relaxed down both sides of each saddle. Vibrations, and the energies that an outcome or a doubt quotes, are also at those settings. The other energies are single points at those structures, at 600 eV and with harder PAW datasets for most non-metals, in r²SCAN+rVV10, r²SCAN, rev-vdW-DF2 and PBE0-D3(BJ), of which the last three may prefer other structures. The top and the products were also tried as a triplet and with opposed spins, in r²SCAN+rVV10.", "cells": "The film is modelled by 5 periodic cells, with no surface, which were chosen from 12 for a low energy and a wide gap. Each was built from chosen groups, with no dangling bond, by Wooten, Winer and Weaire's bond switching on our own rough springs, at a chosen 1.9 g/cm³, so its chemistry is assumed, and a deposited film has more defects. The learned potential PET-MAD-S 1.6 then relaxed each, with or without a brief anneal, and kept whichever of 50 or more local disturbances lowered it, and r²SCAN+rVV10 relaxed it to zero stress. This record uses 3 of them, with their atoms relaxed again in VASP.", "atoms_in_a_cell": {"Si": 36, "N": 22, "C": 28, "H": 54}, "check_against_measurements": "These reactions missed our check against the literature, which is thin, and covers only H₂O and H₂ at Si–O, Ge–O, Si–Si and Si–N. With zero-point energies, r²SCAN+rVV10's lowest energies of reaction were 0.5 to 1.6 eV under four measured enthalpies, in silica, a sodium silicate and amorphous silicon, with one sign right. That mean error of 1.1 eV, or 530% of their size, misses both our first mark of 35% and the looser 0.3 eV that replaced it. Looking afterwards, we found each measured value between our lowest and typical ones, so these quickly made cells' most strained bonds are probably weaker than those that such measurements see. Only two of three measured orders were right, as H₂ came out harder to free from silicon than from its nitride. Two barriers met their mark of 25% on average, which says little: H₂'s release from silicon was 36% too high, and SiO₂'s typical barrier for H₂O matched a value that a model only extrapolates from the growth of cracks.", "known_errors": "In 14 such reactions of small molecules, all four functionals put the top too low against CCSD(T), by 0.16 to 0.23 eV on average (12 to 18%). So their agreement doesn't bound the error, and a rate may be 10³ to 10⁴ times too high at 25 °C, though tunnelling would raise the true one. Their energies of reaction were 0.03 to 0.05 eV off (4 to 8%). At 26 bonds in films, none of them a sulphide or selenide, our second DFT code agreed in r²SCAN+rVV10 to about 0.01 eV (1 to 2%). So did a 2×2×2 mesh, but for In₂O₃ and silicon's Si–Si, where it was 0.05 to 0.08 eV higher (3 to 13%). The search can miss the molecule's lowest pose near a bond, which leaves a barrier too low. The rest is by the learned potential. In a cell twice as wide, tops moved by 0.05 eV on average (3%) and products by 0.08 eV (13%), mostly down. The choice of random bonds leaves a typical value unsure by about 0.2 eV (11% of a top, and 27% of an energy of reaction), and a lowest value depends on these cells' few most strained bonds. In eight cases of silicon's compounds with no metal, a search with twice the effort moved no lowest or median top or energy of reaction by over 0.07 eV (7% of their mean size).", "definitions": "The molecule H–Y splits across one of the film's bonds M–X, to give M–Y and X–H. Here M is Si, X is H, and Y is the molecule's F. Energies over the free gas include the strain of making room in a cell of fixed volume, which a surface would spare, and which can outweigh the bonds' own energies in a dense film or for a large molecule. The molecule reacts alone, inside the film. A second molecule, a surface, a charge or a radical can lower the barrier greatly. Other reactions, as where H goes to an atom that isn't bonded to M, weren't searched, and may be easier or end lower. These products too may lie lower once they have moved further apart. The top is the path's highest saddle, and the barrier counts from the lowest minimum found before it, which is usually the intact molecule near the bond or bound to M. Its way through the film to that minimum isn't included, and may be the slower step. The potential also proposed other forms of the molecule and of the products near the path's two ends, and the ways between those and the path weren't followed. The energy of reaction is that of the products' lowest form found, with the molecule that leaves taken to the gas. Where the film relaxed lower once the gas was taken away, energies count from that. Rates are for one bond, by harmonic transition-state theory, with no tunnelling or back reaction. Only the molecule, M, X and X's own H vibrate, none more softly than 60 cm⁻¹. A prefactor goes with the barrier as given, and so holds the zero-point term. The rate at 1 bar is the rate once there times the chance that a molecule is there, in equilibrium with an ideal gas, and free energies have each gas at 1 bar. The film needn't last at these temperatures.", "search": "The cells have 30 such bonds. The potential searched 24 at random, and 6 more whose tops or products were their cell's lowest in a quicker look at the rest. At the random ones it found a saddle at 24. Those counts aren't DFT's. At each bond with a barrier the potential then tried eight more poses of the intact molecule, and any in which the film had moved far or settled was passed over. DFT relaxed the lowest if it looked likely to add at least 0.08 eV and a tenth to the barrier, beyond any lasting change of the film at the path's start. ", "summary_eV": {"the lowest top over the free gas": {"r²SCAN+rVV10": 0.5, "r²SCAN": 0.66, "rev-vdW-DF2": 0.5, "PBE0-D3(BJ)": 0.75}, "the barrier at the bond with the lowest top": {"r²SCAN": 0.95, "rev-vdW-DF2": 0.87, "PBE0-D3(BJ)": 1.09}, "the lowest energy of reaction": {"r²SCAN+rVV10": -1.65, "r²SCAN": -1.6, "rev-vdW-DF2": -1.51, "PBE0-D3(BJ)": -1.43}, "a typical top over the free gas": {"r²SCAN+rVV10": 1.1, "r²SCAN": 1.25, "rev-vdW-DF2": 1.09, "PBE0-D3(BJ)": 1.29, "note": "It's over 3 bonds."}, "a typical barrier": {"r²SCAN+rVV10": 1.75, "r²SCAN": 1.75, "rev-vdW-DF2": 1.68, "PBE0-D3(BJ)": 1.83, "note": "It's over 3 bonds."}, "a typical energy of reaction": {"r²SCAN+rVV10": -1.54, "r²SCAN": -1.49, "rev-vdW-DF2": -1.41, "PBE0-D3(BJ)": -1.32, "note": "It's over 3 bonds."}}, "methods_agree_on": {"the sign of the lowest energy of reaction": true, "the sign of a typical energy of reaction": true, "the order of the bonds' tops": true, "the order of their energies of reaction": true}, "bonds": [{"cell": 1, "atoms_M_and_X": [10, 90], "chosen_for": "low products", "outcome": "The path has one saddle.", "over_the_free_gas_and_the_bare_film_eV": {"before the top": {"r²SCAN": -0.3, "rev-vdW-DF2": -0.38, "PBE0-D3(BJ)": -0.36}, "top": {"r²SCAN+rVV10": 0.98, "r²SCAN": 1.12, "rev-vdW-DF2": 1.0, "PBE0-D3(BJ)": 1.13}, "products": {"r²SCAN+rVV10": -1.64, "r²SCAN": -1.59, "rev-vdW-DF2": -1.5, "PBE0-D3(BJ)": -1.41}}, "barrier_eV": {"r²SCAN+rVV10": 1.38, "r²SCAN": 1.42, "rev-vdW-DF2": 1.38, "PBE0-D3(BJ)": 1.49}, "r²SCAN+rVV10": {"zero-point_energies_to_add_eV": {"before the top": 0.05, "top": -0.02, "products": -0.14}, "top's_imaginary_wavenumber_with_the_rest_of_the_film_held_per_cm": 686, "bare_film": {"M's_neighbours_Å": "H 1.50, N 1.73, N 1.74, C 1.85", "X's_neighbours_Å": "Si 1.50", "distances_Å": {"M–X": 1.5}, "Bader_charges": {"M": 2.93, "X": -0.69}, "gap_at_Γ_eV": {"r²SCAN+rVV10": 3.94, "PBE0-D3(BJ)": 5.49}}, "before the top": {"distances_Å": {"M–X": 1.52, "M–Y": 3.57, "Y–H": 0.95, "X–H": 1.44}, "Bader_charges": {"M": 2.94, "X": -0.69, "Y": -0.78, "H": 0.72}, "Y's_neighbours_Å": "H 0.95", "gap_at_Γ_eV": {"r²SCAN+rVV10": 3.99, "PBE0-D3(BJ)": 5.56}}, "top": {"distances_Å": {"M–X": 1.78, "M–Y": 2.16, "Y–H": 1.25, "X–H": 0.91}, "Bader_charges": {"M": 2.96, "X": -0.46, "Y": -0.78, "H": 0.4}, "gap_at_Γ_eV": {"r²SCAN+rVV10": 3.98, "PBE0-D3(BJ)": 5.54}}, "products": {"distances_Å": {"M–Y": 1.64}, "Bader_charges": {"M": 3.07, "Y": -0.88}, "Y's_neighbours_Å": "Si 1.64", "gap_at_Γ_eV": {"r²SCAN+rVV10": 3.96, "PBE0-D3(BJ)": 5.52}}, "atoms_about_M_at_the_top_Å": "Si(M) 0.00 0.00 0.00; N 0.86 1.37 0.50; N 0.87 -1.50 0.13; H(X) -0.67 -0.40 1.59; C -0.58 0.08 -1.73; H(H) -1.36 0.09 1.28; F(Y) -1.97 0.79 0.43; H 0.33 0.14 -2.35; H -1.18 0.97 -1.91; H -1.13 -0.81 -2.05; H -1.16 -2.07 1.16; Si 0.21 2.96 0.27; Si 1.85 -1.83 1.59; C 1.81 -0.32 2.61; H -1.72 2.69 1.79; C -1.39 -3.10 1.41; H -1.59 1.10 3.53; Si 0.55 -0.05 4.07; H -3.04 2.95 0.32", "rates": {"25 °C": {"log10_prefactor_per_s": 13.2, "log10_rate_once_there_per_s": -10.2, "log10_rate_at_1_bar_per_s": -10.5, "its_range_over_the_methods": [-12.8, -10.5], "free_energy_of_reaction_eV": -1.67}, "400 °C": {"log10_prefactor_per_s": 12.5, "log10_rate_once_there_per_s": 2.1, "log10_rate_at_1_bar_per_s": -1.3, "its_range_over_the_methods": [-2.4, -1.3], "free_energy_of_reaction_eV": -1.59}, "900 °C": {"log10_prefactor_per_s": 12.3, "log10_rate_once_there_per_s": 6.3, "log10_rate_at_1_bar_per_s": 1.9, "its_range_over_the_methods": [1.2, 1.9], "free_energy_of_reaction_eV": -1.51}}}}, {"cell": 1, "atoms_M_and_X": [21, 89], "chosen_for": "a low top", "outcome": "The path has 2 saddles. With the rest of the film held, the reacting atoms have no unstable vibration at the top, so their softest stands in for it, and any rate is rougher.", "over_the_free_gas_and_the_bare_film_eV": {"before the top": {"r²SCAN": -0.29, "rev-vdW-DF2": -0.38, "PBE0-D3(BJ)": -0.35}, "top": {"r²SCAN+rVV10": 0.5, "r²SCAN": 0.66, "rev-vdW-DF2": 0.5, "PBE0-D3(BJ)": 0.75}, "products": {"r²SCAN+rVV10": -1.64, "r²SCAN": -1.59, "rev-vdW-DF2": -1.51, "PBE0-D3(BJ)": -1.42}}, "barrier_eV": {"r²SCAN": 0.95, "rev-vdW-DF2": 0.87, "PBE0-D3(BJ)": 1.09}, "r²SCAN+rVV10": {"zero-point_energies_to_add_eV": {"before the top": 0.05, "top": -0.05, "products": -0.14}, "each_step's_start,_saddle_and_end_over_the_path's_start,_at_the_search's_settings,_eV": [[0.0, 0.82, 0.78], [0.78, 0.87, -1.37]], "bare_film": {"M's_neighbours_Å": "H 1.49, N 1.75, N 1.84, C 1.89", "X's_neighbours_Å": "Si 1.49", "distances_Å": {"M–X": 1.49}, "Bader_charges": {"M": 2.89, "X": -0.69}, "gap_at_Γ_eV": {"r²SCAN+rVV10": 3.94, "PBE0-D3(BJ)": 5.49}}, "before the top": {"distances_Å": {"M–X": 1.51, "M–Y": 3.53, "Y–H": 0.95, "X–H": 1.41}, "Bader_charges": {"M": 2.9, "X": -0.69, "Y": -0.77, "H": 0.7}, "Y's_neighbours_Å": "H 0.95", "gap_at_Γ_eV": {"r²SCAN+rVV10": 4.02, "PBE0-D3(BJ)": 5.58}}, "top": {"distances_Å": {"M–X": 2.64, "M–Y": 2.4, "Y–H": 2.1, "X–H": 0.75}, "Bader_charges": {"M": 2.83, "X": -0.01, "Y": -0.87, "H": 0.01}, "other_bonds_changed": {"made": {"Si–F(Y)": 1}}, "gap_at_Γ_eV": {"r²SCAN+rVV10": 3.18, "PBE0-D3(BJ)": 4.75}}, "products": {"distances_Å": {"M–Y": 1.62}, "Bader_charges": {"M": 3.04, "Y": -0.88}, "Y's_neighbours_Å": "Si 1.62", "gap_at_Γ_eV": {"r²SCAN+rVV10": 4.04, "PBE0-D3(BJ)": 5.59}}, "atoms_about_M_at_the_top_Å": "Si(M) 0.00 0.00 0.00; N -1.62 0.37 -0.13; N 0.85 0.17 1.55; C 0.77 0.29 -1.64; H 1.37 1.16 -1.32; F(Y) -1.09 -1.81 -1.15; H(H) 0.47 -2.56 0.03; H(X) 1.14 -2.36 0.32; Si -2.50 -0.70 -1.36; H -0.34 -2.86 2.11; C -1.82 -0.35 -3.16; N 3.45 -1.56 0.21; N -3.41 -1.77 -0.27; H -2.87 -2.59 0.00; H 3.53 -1.91 1.15; H 1.74 -3.09 -2.46; H 2.59 -2.76 2.63; Si 3.60 -2.86 -0.94; H 2.58 -4.30 0.78; H 1.94 -4.70 -0.81; C 2.86 -4.42 -0.28", "rates": {"25 °C": {"log10_prefactor_per_s": 13.6, "log10_rate_once_there_per_s": -1.9, "log10_rate_at_1_bar_per_s": -2.2, "its_range_over_the_methods": [-5.9, -1.8], "free_energy_of_reaction_eV": -1.67}, "400 °C": {"log10_prefactor_per_s": 12.9, "log10_rate_once_there_per_s": 6.0, "log10_rate_at_1_bar_per_s": 2.7, "its_range_over_the_methods": [0.9, 2.7], "free_energy_of_reaction_eV": -1.59}, "900 °C": {"log10_prefactor_per_s": 12.8, "log10_rate_once_there_per_s": 8.8, "log10_rate_at_1_bar_per_s": 4.5, "its_range_over_the_methods": [3.4, 4.5], "free_energy_of_reaction_eV": -1.51}}}}, {"cell": 1, "atoms_M_and_X": [29, 92], "chosen_for": "being typical", "outcome": "The path has one saddle. The barrier counts from another minimum of the molecule's, which lies 0.59 eV under the path's start. That minimum was found close by in another search, which may not be among these runs.", "over_the_free_gas_and_the_bare_film_eV": {"before the top": {"r²SCAN+rVV10": -0.74, "r²SCAN": -0.59, "rev-vdW-DF2": -0.67, "PBE0-D3(BJ)": -0.63}, "top": {"r²SCAN+rVV10": 1.11, "r²SCAN": 1.25, "rev-vdW-DF2": 1.14, "PBE0-D3(BJ)": 1.31}, "products": {"r²SCAN+rVV10": -1.52, "r²SCAN": -1.48, "rev-vdW-DF2": -1.38, "PBE0-D3(BJ)": -1.3}}, "barrier_eV": {"r²SCAN+rVV10": 1.85, "r²SCAN": 1.84, "rev-vdW-DF2": 1.81, "PBE0-D3(BJ)": 1.94}, "r²SCAN+rVV10": {"zero-point_energies_to_add_eV": {"before the top": 0.02, "top": -0.02, "products": -0.15}, "top's_imaginary_wavenumber_with_the_rest_of_the_film_held_per_cm": 758, "bare_film": {"M's_neighbours_Å": "H 1.47, N 1.73, N 1.75, N 1.77", "X's_neighbours_Å": "Si 1.47", "distances_Å": {"M–X": 1.47}, "Bader_charges": {"M": 2.98, "X": -0.66}, "gap_at_Γ_eV": {"r²SCAN+rVV10": 3.94, "PBE0-D3(BJ)": 5.49}}, "before the top": {"distances_Å": {"M–X": 1.47, "M–Y": 3.59, "Y–H": 1.1, "X–H": 3.59}, "Bader_charges": {"M": 2.98, "X": -0.66, "Y": -0.8, "H": 0.63}, "Y's_neighbours_Å": "H 1.10", "gap_at_Γ_eV": {"r²SCAN+rVV10": 3.96, "PBE0-D3(BJ)": 5.51}}, "top": {"distances_Å": {"M–X": 1.67, "M–Y": 2.13, "Y–H": 1.19, "X–H": 0.97}, "Bader_charges": {"M": 3.04, "X": -0.5, "Y": -0.77, "H": 0.46}, "gap_at_Γ_eV": {"r²SCAN+rVV10": 3.87, "PBE0-D3(BJ)": 5.42}}, "products": {"distances_Å": {"M–Y": 1.6}, "Bader_charges": {"M": 3.14, "Y": -0.86}, "Y's_neighbours_Å": "Si 1.60", "gap_at_Γ_eV": {"r²SCAN+rVV10": 3.97, "PBE0-D3(BJ)": 5.53}}, "atoms_about_M_at_the_top_Å": "Si(M) 0.00 0.00 0.00; H(X) -1.16 0.80 -0.89; N 0.94 -0.04 1.44; N -1.05 -1.39 0.14; N 1.17 -0.06 -1.32; H(H) -0.99 1.52 -0.26; F(Y) -0.41 1.98 0.67; H 1.45 0.82 1.63; Si -0.17 -2.90 0.10; Si 1.94 -1.45 1.63; Si 2.11 -1.53 -1.33; H 0.66 2.84 -0.87; H -2.13 0.77 2.24; H -3.03 1.11 0.76; C -2.92 0.39 1.58; C 0.96 2.71 -1.91; H 0.06 2.42 -2.47; H 0.81 4.30 1.08; H -2.03 4.19 0.44", "rates": {"25 °C": {"log10_prefactor_per_s": 13.4, "log10_rate_once_there_per_s": -17.8, "log10_rate_at_1_bar_per_s": -17.8, "its_range_over_the_methods": [-19.4, -17.2], "free_energy_of_reaction_eV": -1.56}, "400 °C": {"log10_prefactor_per_s": 13.2, "log10_rate_once_there_per_s": -0.6, "log10_rate_at_1_bar_per_s": -2.5, "its_range_over_the_methods": [-4.0, -2.5], "free_energy_of_reaction_eV": -1.47}, "900 °C": {"log10_prefactor_per_s": 13.2, "log10_rate_once_there_per_s": 5.2, "log10_rate_at_1_bar_per_s": 1.1, "its_range_over_the_methods": [0.2, 1.1], "free_energy_of_reaction_eV": -1.39}}}}, {"cell": 2, "atoms_M_and_X": [18, 95], "chosen_for": "being typical", "outcome": "The path has one saddle. The barrier counts from another minimum of the molecule's, which lies 0.17 eV under the path's start.", "over_the_free_gas_and_the_bare_film_eV": {"before the top": {"r²SCAN+rVV10": -0.43, "r²SCAN": -0.29, "rev-vdW-DF2": -0.34, "PBE0-D3(BJ)": -0.34}, "top": {"r²SCAN+rVV10": 1.15, "r²SCAN": 1.29, "rev-vdW-DF2": 1.13, "PBE0-D3(BJ)": 1.33}, "products": {"r²SCAN+rVV10": -1.51, "r²SCAN": -1.47, "rev-vdW-DF2": -1.4, "PBE0-D3(BJ)": -1.3}}, "barrier_eV": {"r²SCAN+rVV10": 1.58, "r²SCAN": 1.58, "rev-vdW-DF2": 1.46, "PBE0-D3(BJ)": 1.67}, "r²SCAN+rVV10": {"zero-point_energies_to_add_eV": {"before the top": 0.05, "top": -0.03, "products": -0.14}, "top's_imaginary_wavenumber_with_the_rest_of_the_film_held_per_cm": 732, "bare_film": {"M's_neighbours_Å": "H 1.49, C 1.86, C 1.86, C 1.89", "X's_neighbours_Å": "Si 1.49", "distances_Å": {"M–X": 1.49}, "Bader_charges": {"M": 2.74, "X": -0.67}, "gap_at_Γ_eV": {"r²SCAN+rVV10": 3.89, "PBE0-D3(BJ)": 5.46}}, "before the top": {"distances_Å": {"M–X": 1.49, "M–Y": 3.73, "Y–H": 0.96, "X–H": 3.34}, "Bader_charges": {"M": 2.74, "X": -0.66, "Y": -0.79, "H": 0.7}, "Y's_neighbours_Å": "H 0.96", "gap_at_Γ_eV": {"r²SCAN+rVV10": 3.91, "PBE0-D3(BJ)": 5.49}}, "top": {"distances_Å": {"M–X": 1.73, "M–Y": 2.19, "Y–H": 1.17, "X–H": 0.97}, "Bader_charges": {"M": 2.76, "X": -0.51, "Y": -0.77, "H": 0.46}, "gap_at_Γ_eV": {"r²SCAN+rVV10": 3.62, "PBE0-D3(BJ)": 5.13}}, "products": {"distances_Å": {"M–Y": 1.62}, "Bader_charges": {"M": 2.92, "Y": -0.87}, "Y's_neighbours_Å": "Si 1.62", "gap_at_Γ_eV": {"r²SCAN+rVV10": 3.94, "PBE0-D3(BJ)": 5.52}}, "atoms_about_M_at_the_top_Å": "Si(M) 0.00 0.00 0.00; H(X) -0.04 1.56 0.76; C -0.93 -0.79 1.39; C -0.32 -1.04 -1.52; C 1.87 0.02 0.21; H(H) -0.65 1.78 0.04; F(Y) -1.25 1.54 -0.94; H -0.44 -0.33 2.26; H -1.40 -1.23 -1.56; H 2.25 0.95 0.64; Si 2.56 -0.68 -1.38; H -2.99 0.56 0.32; H 0.61 1.98 -2.67; C 0.05 1.45 -3.45; H -0.98 1.80 -3.38; H -1.81 2.18 2.95; H 0.05 4.22 -1.05; H -1.41 4.24 1.29; H -3.01 3.74 -1.03", "rates": {"25 °C": {"log10_prefactor_per_s": 13.8, "log10_rate_once_there_per_s": -12.9, "log10_rate_at_1_bar_per_s": -13.2, "its_range_over_the_methods": [-16.0, -12.5], "free_energy_of_reaction_eV": -1.54}, "400 °C": {"log10_prefactor_per_s": 13.0, "log10_rate_once_there_per_s": 1.2, "log10_rate_at_1_bar_per_s": -2.5, "its_range_over_the_methods": [-3.9, -2.4], "free_energy_of_reaction_eV": -1.46}, "900 °C": {"log10_prefactor_per_s": 12.7, "log10_rate_once_there_per_s": 5.9, "log10_rate_at_1_bar_per_s": 1.1, "its_range_over_the_methods": [0.4, 1.2], "free_energy_of_reaction_eV": -1.39}}}}, {"cell": 2, "atoms_M_and_X": [24, 96], "chosen_for": "being typical", "outcome": "The path has one saddle. The barrier counts from another minimum of the molecule's, which lies 0.64 eV under the path's start. That minimum was found close by in another search, which may not be among these runs.", "over_the_free_gas_and_the_bare_film_eV": {"before the top": {"r²SCAN+rVV10": -0.79, "r²SCAN": -0.63, "rev-vdW-DF2": -0.75, "PBE0-D3(BJ)": -0.67}, "top": {"r²SCAN+rVV10": 1.04, "r²SCAN": 1.21, "rev-vdW-DF2": 1.01, "PBE0-D3(BJ)": 1.22}, "products": {"r²SCAN+rVV10": -1.59, "r²SCAN": -1.53, "rev-vdW-DF2": -1.44, "PBE0-D3(BJ)": -1.34}}, "barrier_eV": {"r²SCAN+rVV10": 1.83, "r²SCAN": 1.84, "rev-vdW-DF2": 1.76, "PBE0-D3(BJ)": 1.89}, "r²SCAN+rVV10": {"zero-point_energies_to_add_eV": {"before the top": 0.03, "top": -0.02, "products": -0.15}, "top's_imaginary_wavenumber_with_the_rest_of_the_film_held_per_cm": 421, "bare_film": {"M's_neighbours_Å": "H 1.50, N 1.73, C 1.87, C 1.88", "X's_neighbours_Å": "Si 1.50", "distances_Å": {"M–X": 1.5}, "Bader_charges": {"M": 2.82, "X": -0.69}, "gap_at_Γ_eV": {"r²SCAN+rVV10": 3.89, "PBE0-D3(BJ)": 5.46}}, "before the top": {"distances_Å": {"M–X": 1.49, "M–Y": 3.92, "Y–H": 1.06, "X–H": 2.58}, "Bader_charges": {"M": 2.82, "X": -0.68, "Y": -0.8, "H": 0.66}, "Y's_neighbours_Å": "H 1.06", "gap_at_Γ_eV": {"r²SCAN+rVV10": 3.9, "PBE0-D3(BJ)": 5.46}}, "top": {"distances_Å": {"M–X": 1.88, "M–Y": 2.37, "Y–H": 1.45, "X–H": 0.81}, "Bader_charges": {"M": 2.82, "X": -0.29, "Y": -0.79, "H": 0.25}, "gap_at_Γ_eV": {"r²SCAN+rVV10": 3.81, "PBE0-D3(BJ)": 5.35}}, "products": {"distances_Å": {"M–Y": 1.65}, "Bader_charges": {"M": 2.97, "Y": -0.88}, "Y's_neighbours_Å": "Si 1.65", "gap_at_Γ_eV": {"r²SCAN+rVV10": 3.88, "PBE0-D3(BJ)": 5.45}}, "atoms_about_M_at_the_top_Å": "Si(M) 0.00 0.00 0.00; N -0.98 0.87 1.08; C -0.75 -1.28 -1.12; C 1.49 -0.43 1.02; H(X) 1.18 0.33 -1.42; H(H) 0.75 1.01 -1.46; F(Y) -0.37 1.93 -1.32; H 0.09 -1.96 -1.36; H 1.63 -1.53 0.99; Si -2.73 0.76 0.94; Si 2.99 0.30 0.23; H 2.27 -1.09 -1.72; H -2.08 2.49 -0.49; N 2.70 2.03 0.05; H -0.16 3.38 -0.17; C 3.21 -0.68 -1.35; H -0.27 -0.07 -3.54; H 0.12 2.11 -3.04; N -0.32 3.64 0.81; N 0.54 2.01 -3.97", "rates": {"25 °C": {"log10_prefactor_per_s": 13.2, "log10_rate_once_there_per_s": -17.7, "log10_rate_at_1_bar_per_s": -17.7, "its_range_over_the_methods": [-18.7, -16.4], "free_energy_of_reaction_eV": -1.62}, "400 °C": {"log10_prefactor_per_s": 13.1, "log10_rate_once_there_per_s": -0.6, "log10_rate_at_1_bar_per_s": -1.9, "its_range_over_the_methods": [-3.3, -1.7], "free_energy_of_reaction_eV": -1.54}, "900 °C": {"log10_prefactor_per_s": 13.2, "log10_rate_once_there_per_s": 5.3, "log10_rate_at_1_bar_per_s": 1.5, "its_range_over_the_methods": [0.8, 1.7], "free_energy_of_reaction_eV": -1.46}}}}, {"cell": 2, "atoms_M_and_X": [28, 90], "chosen_for": "a low top", "outcome": "The path has 2 saddles. The barrier counts from another minimum of the molecule's, which lies 0.40 eV under the path's start. That minimum was found close by in another search, which may not be among these runs.", "over_the_free_gas_and_the_bare_film_eV": {"before the top": {"r²SCAN+rVV10": -0.79, "r²SCAN": -0.63, "rev-vdW-DF2": -0.75, "PBE0-D3(BJ)": -0.67}, "top": {"r²SCAN+rVV10": 0.61, "r²SCAN": 0.78, "rev-vdW-DF2": 0.48, "PBE0-D3(BJ)": 0.84}, "products": {"r²SCAN+rVV10": -1.65, "r²SCAN": -1.6, "rev-vdW-DF2": -1.51, "PBE0-D3(BJ)": -1.43}}, "barrier_eV": {"r²SCAN+rVV10": 1.4, "r²SCAN": 1.41, "rev-vdW-DF2": 1.23, "PBE0-D3(BJ)": 1.52}, "r²SCAN+rVV10": {"zero-point_energies_to_add_eV": {"before the top": 0.03, "top": -0.07, "products": -0.14}, "top's_imaginary_wavenumber_with_the_rest_of_the_film_held_per_cm": 205, "each_step's_start,_saddle_and_end_over_the_path's_start,_at_the_search's_settings,_eV": [[0.0, 0.97, 0.94], [0.94, 0.96, -1.2]], "bare_film": {"M's_neighbours_Å": "H 1.50, N 1.74, N 1.78, C 1.82", "X's_neighbours_Å": "Si 1.50", "distances_Å": {"M–X": 1.5}, "Bader_charges": {"M": 2.93, "X": -0.7}, "gap_at_Γ_eV": {"r²SCAN+rVV10": 3.89, "PBE0-D3(BJ)": 5.46}}, "before the top": {"distances_Å": {"M–X": 1.49, "M–Y": 3.74, "Y–H": 1.06, "X–H": 3.59}, "Bader_charges": {"M": 2.93, "X": -0.68, "Y": -0.8, "H": 0.66}, "Y's_neighbours_Å": "H 1.06", "gap_at_Γ_eV": {"r²SCAN+rVV10": 3.9, "PBE0-D3(BJ)": 5.46}}, "top": {"distances_Å": {"M–X": 2.7, "M–Y": 3.78, "Y–H": 2.1, "X–H": 0.76}, "Bader_charges": {"M": 2.85, "X": -0.1, "Y": -0.82, "H": 0.08}, "gap_at_Γ_eV": {"r²SCAN+rVV10": 3.85, "PBE0-D3(BJ)": 5.43}}, "products": {"distances_Å": {"M–Y": 1.63}, "Bader_charges": {"M": 3.08, "Y": -0.88}, "Y's_neighbours_Å": "Si 1.63", "gap_at_Γ_eV": {"r²SCAN+rVV10": 3.88, "PBE0-D3(BJ)": 5.46}}, "atoms_about_M_at_the_top_Å": "Si(M) 0.00 0.00 0.00; N 0.42 -0.60 1.49; N 0.10 1.65 -0.39; C -0.91 -1.13 -1.00; H(X) 2.38 0.32 -1.23; H(H) 2.46 -0.44 -1.21; Si 0.91 0.54 2.75; H 3.04 0.07 0.92; H 2.60 -2.58 0.27; F(Y) 2.54 -2.54 -1.19; N 2.52 -2.49 1.35; H 0.91 -3.69 -0.02; H 2.13 -1.24 -2.94; H 1.88 2.30 -2.85; H 1.94 0.17 -4.02; C 2.08 -0.92 -4.00; H 4.56 -1.93 -1.02; H 3.12 -3.72 -2.53; H 4.85 1.14 -2.58; H 3.48 -5.12 -0.53; N 3.52 -4.13 -3.39", "rates": {"25 °C": {"log10_prefactor_per_s": 14.7, "log10_rate_once_there_per_s": -9.0, "log10_rate_at_1_bar_per_s": -9.0, "its_range_over_the_methods": [-10.9, -6.0], "free_energy_of_reaction_eV": -1.68}, "400 °C": {"log10_prefactor_per_s": 14.5, "log10_rate_once_there_per_s": 4.0, "log10_rate_at_1_bar_per_s": 2.7, "its_range_over_the_methods": [0.9, 3.6], "free_energy_of_reaction_eV": -1.6}, "900 °C": {"log10_prefactor_per_s": 14.5, "log10_rate_once_there_per_s": 8.5, "log10_rate_at_1_bar_per_s": 4.8, "its_range_over_the_methods": [3.8, 5.3], "free_energy_of_reaction_eV": -1.52}}}}, {"cell": 3, "atoms_M_and_X": [22, 95], "chosen_for": "a low top", "no_result": "r²SCAN+rVV10 gave no result here. The search hadn't ended after 240 DFT calculations."}], "run_times": ["r²SCAN+rVV10 relaxation of the film alone, in VASP, 3 runs (140 atoms): 214 to 271 s each on 16 vCPUs (AMD EPYC, Intel Xeon).", "a search for the reaction's paths with the learned potential PET-MAD and D3(BJ), 3 runs (142 atoms): 3,019 to 3,748 s each on 8 vCPUs (AMD EPYC).", "r²SCAN+rVV10 search for the saddle and its two sides, in VASP, with the learned potential PET-MAD choosing the steps, 7 runs (142 atoms): 1,586 to 19,943 s each on 16 vCPUs (AMD EPYC).", "r²SCAN+rVV10 relaxation of the products, in VASP, with the learned potential PET-MAD choosing the steps, 13 runs (140 atoms): 117 to 886 s each on 16 vCPUs (AMD EPYC, Intel Xeon).", "r²SCAN+rVV10 relaxation of the film once the gas is taken out, in VASP, with the learned potential PET-MAD choosing the steps, 6 runs (140 atoms): 200 to 415 s each on 16 vCPUs (AMD EPYC, Intel Xeon).", "a search for the molecule's other poses with the learned potential PET-MAD and D3(BJ), 6 runs (142 atoms): 77 to 128 s each on 4 vCPUs (AMD EPYC).", "single points in r²SCAN+rVV10, then rev-vdW-DF2, then r²SCAN, then PBE0-D3(BJ), in VASP, 21 runs (2 to 142 atoms): 162 to 1,559 s each on 16 vCPUs (AMD EPYC, Intel Xeon).", "r²SCAN+rVV10 vibrations of the reacting atoms, by finite differences, in VASP, 24 runs (140 to 142 atoms): 483 to 1,494 s each on 16 vCPUs (AMD EPYC, Intel Xeon).", "r²SCAN+rVV10 single points with no spin, opposed spins and as a triplet, in VASP, 12 runs (140 to 142 atoms): 344 to 785 s each on 16 vCPUs (AMD EPYC, Intel Xeon).", "r²SCAN+rVV10 relaxation and vibrations of the free gas, in VASP, 2 runs (2 atoms): 198 to 341 s each on 16 vCPUs (AMD EPYC, Intel Xeon)."]}